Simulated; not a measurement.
{"formula": "YRu2RhGa4", "space_group": "R-3m", "property": "plasma frequency and Fermi velocity", "method": {"name": "r²SCAN", "program": "The DFT code and BoltzTraP2 26.3.1", "known_error": "In our tests on 28 metals, its plasma frequencies missed the measured ones by 13% in the median and were mostly too high, most of all in the magnets Fe and FeSn, at 1.7 and 2.6 times the measured."}, "notes": ["BoltzTraP2 interpolated the bands from 198 irreducible k-points. The sums over the Fermi surface are at 300 K, without spin–orbit coupling. The plasma frequency is Drude's, unscreened. All electrons are taken to have one mean free path λ, which isn't calculated. Correlations that make electrons heavier are left out."], "values": {"plasma_frequency_eV": 3.86, "rms_fermi_velocity_1e5_m_per_s": 4.7, "resistivity_times_mean_free_path_1e-16_ohm_m2": 17.4, "lowest_plasma_frequency_eV": 1.71, "highest_plasma_frequency_eV": 4.58, "resistivity_times_mean_free_path_along_best_axis_1e-16_ohm_m2": 13.0, "resistivity_times_mean_free_path_along_worst_axis_1e-16_ohm_m2": 51.9}, "structure": {"cell": {"a": 4.208, "c": 25.311}, "sites": [["Y", "3a", 0, 0, 0], ["Ru", "6c", 0, 0, 0.2385], ["Rh", "3b", 0, 0, 0.5], ["Ga", "6c", 0, 0, 0.1315], ["Ga", "6c", 0, 0, 0.401]], "relaxed_in": "r²SCAN", "starting_structure": "a calculated one from the Alexandria database"}, "ground_state": {"method": "r²SCAN", "program": "dft", "energy_above_hull_meV_per_atom": 75, "magnetic_order": "none"}, "notes_on_the_results": {"notes": ["The plasma frequency is 4.58 eV in the ab plane and 1.71 along c, with a root mean square of 3.86. On their own k-mesh, these sums have 0.42 states per eV and atom at the Fermi level.", "The resistivity times λ is 13.0 × 10⁻¹⁶ Ω m² in the ab plane and 51.9 along c, with a harmonic mean of 17.4."]}, "run_times": {"this_property": ["r²SCAN single point with band energies (8 atoms, 432 k-points, bands at 80 k-points): 14 s on 4 vCPUs (AMD EPYC).", "r²SCAN single point with band energies, 2 runs (8 atoms, 432 k-points): 10 s (bands at 198 k-points) and 13 s (bands at 320 k-points) on 16 vCPUs (AMD EPYC).", "BoltzTraP2, band interpolation and Boltzmann transport, 2 runs (8 atoms, 6 bands): 6 s (80 irreducible k-points) and 7 s (198 irreducible k-points) on 4 vCPUs (AMD EPYC).", "Together these used 7.9 vCPU-minutes."]}}